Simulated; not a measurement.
{"formula": "La10Si8O3", "space_group": "P6/mmm", "property": "vacancy", "of": {"defect": "Si vacancy", "site": ["Si", "6k", 0.2172, 0, 0.5], "charge": 0}, "method": {"name": "r²SCAN supercell, relaxed in a fixed cell", "program": "dft", "known_error": "In 25 pure metals the vacancy's energy was 0.3 eV from the measured one on average and up to 1.1 eV off; no alloy or metallic compound was checked, and of magnetic compounds only two oxides, whose O vacancies were 0.3 and 0.9 eV too high."}, "notes": ["It is in a supercell of 63 atoms that repeats every 11.0 Å.", "Its cell was run without spin, so no moment was looked for.", "In the compound the chemical potential of Si is at most its element's, and wherever it is lower, the vacancy costs less by as much.", "An element's sites are numbered in the order in which the structure lists them."], "values": {"formation_energy_with_its_atom_put_in_its_element_eV": 2.16, "the_same_with_no_atom_moved_eV": 2.41, "element_as": "Si (space group Fd-3m)", "change_of_net_moment_muB": null}, "structure": {"cell": {"a": 10.982, "c": 4.679}, "sites": [["La", "1a", 0, 0, 0], ["La", "3g", 0.5, 0, 0.5], ["La", "6l", 0.2097, 0.4194, 0], ["Si", "2d", "1/3", "2/3", 0.5], ["Si", "6k", 0.2172, 0, 0.5], ["O", "3f", 0.5, 0, 0]], "relaxed_in": "r²SCAN", "starting_structure": "a measured one from the Crystallography Open Database"}, "ground_state": {"method": "r²SCAN", "program": "dft", "energy_above_hull_meV_per_atom": 8, "magnetic_order": "none"}, "notes_on_the_results": {"notes": ["Of the sites that DFT relaxed, the cheapest is Si2.", "Relaxing moves the nearest atoms: 2 Si by 0.05 Å inwards.", "The vacancy is set against the supercell relaxed without it, which lies 0.07 eV under the undistorted crystal. A learned potential (PET-OMat) gave DFT its first guesses, and found no other low minimum by pushing the atoms around this vacancy. From the undistorted crystal, DFT reached the same energy. Also relaxed: Si1, 0.24 eV higher (its largest move is O's 0.32 Å). That comparison is only on the relaxation's coarser k-points."]}, "run_times": {"this_property": ["The learned potential PET-OMat, relaxations of a supercell with a vacancy (62 atoms, 2 defect positions): 61 s on 16 vCPUs (AMD EPYC).", "r²SCAN relaxation in a fixed cell, 5 runs (18 k-points): from 43 s (62 atoms, 5 steps) to 97 s (62 atoms, 10 steps) on 16 vCPUs (AMD EPYC), summing to 5.7 min.", "r²SCAN single point, 5 runs: from 16 s (21 atoms, 324 k-points) to 3.1 min (63 atoms, 108 k-points) on 16 vCPUs (AMD EPYC), summing to 7.3 min.", "r²SCAN single point (21 atoms, 54 k-points): 20 s on 4 vCPUs (AMD EPYC).", "Together these used 3.7 vCPU-hours.", "Its runs, timed or not, include those on the perfect crystal, but not any shared ones behind its element's energy."]}}